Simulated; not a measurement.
{"formula": "LiVOsSi", "space_group": "F-43m", "property": "Mössbauer parameters", "of": {"nucleus": "189Os"}, "method": {"name": "r²SCAN", "program": "dft", "known_error": "In our tests its isomer shifts missed 5 measured ones by 0.18 mm/s on average, of a range of 5.3."}, "notes": ["The parameters are for atoms at rest. They are calculated with harder PAW data than usual. Velocities are for the γ ray of 36.2 keV.", "The isomer shift is against a source of ¹⁸⁹Ir, from the density at the nucleus by a straight line that is fitted to the measured shifts of 5 sites. So few sites, none of them in an alloy, make the known error itself unsure, and three of them are complex ions, which we calculated in salts of our own choice.", "The values leave out spin–orbit coupling.", "The remaining notes are on the crystal's structure and ground state.", "In an intermetallic compound, boride, carbide or silicide of a transition metal, the gap in r²SCAN can be too wide as well as too narrow."], "values": {"sites": {"Os": {"isomer_shift_mm_per_s": -0.86, "quadrupole_coupling_mm_per_s": 0}}}, "structure": {"cell": {"a": 5.847}, "sites": [["Li", "4a", 0, 0, 0], ["V", "4c", 0.25, 0.25, 0.25], ["Os", "4b", 0.5, 0.5, 0.5], ["Si", "4d", 0.75, 0.75, 0.75]], "relaxed_in": "r²SCAN", "starting_structure": "a calculated one from the Open Quantum Materials Database"}, "ground_state": {"method": "r²SCAN", "program": "dft", "energy_above_hull_meV_per_atom": 0, "magnetic_order": "none"}, "notes_on_the_results": {"notes": ["By Löwdin's projections, Os's d orbitals hold 7.23 electrons. These counts move charge from anions to cations, so they compare only between sites with like neighbours, and to about 0.03 electron."]}, "run_times": {"this_property": ["r²SCAN single point with electric field gradients (4 atoms, 9×9×9 k-mesh, 800 eV cutoff): 3 s on 4 vCPUs (AMD EPYC).", "r²SCAN single point (4 atoms, 9×9×9 k-mesh): 4 s on 4 vCPUs (AMD EPYC).", "Together these used 28 vCPU-seconds."]}}